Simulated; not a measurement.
{"formula": "BaCrO4", "space_group": "Pnma", "property": "the elastic constants, and the bulk, shear and Young's moduli", "method": {"name": "small strains, starting from the crystal as relaxed in r²SCAN", "program": "VASP 6.6.1", "run_in": "r²SCAN", "as_run": ["VASP strained the relaxed crystal, in r²SCAN."], "in_general": "The cell is strained slightly along each independent direction, its atoms are relaxed, and the elastic constants are read from the stresses, in the ground state's own method and magnetic order. The moduli are Hill's means for a dense polycrystal at 0 K. They say how a perfect crystal gives at first, and nothing of when it yields or breaks. Our DFT code, VASP or ABINIT gives the forces and stresses, and our own scripts fit the constants to them. Outside our DFT code they also relax the atoms, and they correct VASP's stress for its cutoff."}, "notes": ["VASP strained the relaxed crystal, in r²SCAN."], "caution": "Some of these results are doubtful; see the notes after them.", "structure": {"cell": {"a": 9.109, "b": 5.534, "c": 7.337}, "sites": [["Ba", "4c", 0.1836, 0.25, 0.1556], ["Cr", "4c", 0.0578, 0.25, 0.6939], ["O", "4c", 0.1818, 0.25, 0.5332], ["O", "4c", 0.3905, 0.25, 0.8852], ["O", "8d", 0.0815, 0.0091, 0.8222]], "relaxed_in": "r²SCAN", "starting_structure": "a calculated one from the Materials Project"}, "values": {"bulk_modulus_in_GPa": 54, "shear_modulus_in_GPa": 13, "Young's_modulus_in_GPa": 37}, "notes_on_the_results": {"notes": ["Elastic constants in GPa (atoms relaxed under strains of about 1%, x along a and y in the plane of a and b): C₁₁ = 91.9, C₁₂ = 46.7, C₁₃ = 39.0, C₂₂ = 72.0, C₂₃ = 25.4, C₃₃ = 106, C₄₄ = 1.6, C₅₅ = 29.0, C₆₆ = 18.2.", "A polycrystal, by Hill's mean: bulk modulus 53.8 GPa, shear modulus 13.3 GPa, Young's modulus 36.9 GPa, Poisson's ratio 0.39. The crystal is so anisotropic that the mean is only a rough guide, since Reuss's and Voigt's bounds put the shear modulus between 6.3 and 20.4 GPa."]}, "run_times": {"this_calculation": ["The learned potential PET-OMat, finite-difference Hessian to precondition DFT's relaxation, 7 runs (24 atoms): 11 to 14 s each on 4 vCPUs (AMD EPYC), summing to 84 s.", "VASP, r²SCAN relaxation in a fixed cell for the elastic constants, 7 runs (24 atoms, 48 k-points): from 15 min (2 steps) to 31 min (7 steps) on 16 vCPUs, summing to 2.9 h.", "Together these used 46 vCPU-hours."]}}